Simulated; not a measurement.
{"film": "amorphous In–Ga–Zn oxide (In:Ga:Zn = 2:3:1)", "defect": "one added H", "series": "Added H atoms in amorphous In–Ga–Zn oxide (In:Ga:Zn = 2:3:1), from site to site", "method": "Plane-wave PAW DFT in our DFT code, at the one k-point (¼, ¼, ¼) and at the film's own fixed lattice. r²SCAN found the structures, with the middle of a smooth cutoff at 330 eV in the searches and then at 540 eV. HSE06, DD-PBE0 and HISS are single points at those structures, at 510 eV. DD-PBE0 has 1/ε∞ = 0.282 of exact exchange, by the film's calculated ε∞, and HISS is a double range-separated hybrid. An even number of electrons was relaxed without spin, and then tested for a lower magnetic state in r²SCAN, but in the hybrids only at saddles with a narrow gap. \"HSE06, relaxed\" is no single point, but has each structure converged again in HSE06. At each charge DFT relaxed starting structures about the site, and for a full shell that stayed there a learned potential proposed more. The lowest form at the site was taken, which needn't be the lowest in the cell. Where hops were searched, it then settled, step by step, into any lower minimum that it reaches with its electrons kept, either over less than 0.2 eV or, if that minimum is no hop away, by a way no higher than its lowest hop. Values are for the settled form unless they say otherwise. H was searched throughout one sphere, of radius 3.5 Å about an O, so its forms lie at different places. At +1 it's a hydroxyl. At −1 it was searched as H⁻ on metal, and separately as a hydroxyl beside two electrons that metals trap within 4.2 Å of the H, and a level takes the lower of those in each method unless it says otherwise. That second search mostly began by drawing two metals together as the O between them made way. It had no learned potential, hops or settling, so how fast its form arises is unknown, and charge 0 wasn't started from it. A hop moves an O or H by over 1.5 Å to another site, or changes what an H is bonded to. It keeps any trapped electrons at every minimum and saddle on its way, and in r²SCAN has a barrier back of at least 0.15 eV. Its barrier is r²SCAN's highest saddle over the start, with no zero-point energy or correction for images. Where it has several, those within 0.1 eV of that one were tested too, and some lower ones, as where its prefactor is large. Its rate adds the waiting time over any of them that lengthens the wait by a quarter or more in some method. An untested one may still be the slowest. A rate is along that one way, and counts no time in any minimum but the start. A hop's end may fall further. A single hop may be undone, so these aren't the activation energies of diffusion. Climbing-image nudged elastic bands (NEBs) ran towards the likeliest neighbouring minima. A saddle was sought at each hump, and any that converged was relaxed down both sides, until saddles, or NEBs with no hump, joined the two ends, or a few rounds had run. The lowest hops found are given, with each sort of end in turn. Rates are from harmonic transition-state theory with quantum modes and no thermal expansion, times Skodje and Truhlar's tunnelling factor for a parabolic barrier. A prefactor is one saddle's rate divided by exp(−barrier/kT), so it includes the zero-point energy, which the barrier leaves out. Every method's rate has r²SCAN's prefactor, in which any other mode within 15 cm⁻¹ of zero counts as 15. The modes are the whole cell's, at the lower cutoff. Structures and charges are r²SCAN's. In, Ga and Zn count as bonded to O within 2.65, 2.35 and 2.5 Å, and to H within 2.45, 2.2 and 2.25. A bond to O is broken or made if it passes that by 0.15 Å on both sides. Coordinates are in Å from the O, the vacant site, the H or the middle of two H.", "film's_making": "The film is modelled by 8 cubic, periodic and stoichiometric cells of 174 atoms, with no surface and no hydrogen of their own. A learned potential cooled each from a melt, at 10 K/ps from 1,900 to 700 K, at no pressure. r²SCAN relaxed the cells to zero pressure, though a cube keeps a shear stress of about 1 GPa, and aged them: it put a vacancy (neutral, and +2) or a proton at each O, or a hydride beside each metal atom, relaxed, undid that and relaxed again, and kept any form that was over 0.04 eV lower with no O–O or metal–metal bond. A wider search can still find lower ones. A sputtered or ALD film isn't made so, and its structure may differ.", "known_errors": "At 34 sites r²SCAN's search was repeated with twice the effort and another seed. Of their 50 lowest barriers, 37 stayed within 0.05 eV. The rest moved by a median of 24%, and three several-fold, mostly as the defect began in another form. At the full cutoff and with opposite finite differences, 12 hops' r²SCAN prefactors moved by 0.08 of a decade (root mean square; 20%), but the harmonic approximation itself wasn't tested. Converged again in cells eight times as large, in r²SCAN at the lower cutoff, 61 barriers moved by 0.10 eV (root mean square; 12% of their mean), and most where the defect rearranges the film widely. Nine more had saddles whose filled level lay over r²SCAN's conduction edge or within 0.3 eV of it, and at least four of those ionised. Even with their electrons kept at the defect, the nine fell by 25% on average (17% in HSE06 at those structures), and two by over 75%. At the same structures, 31 r²SCAN barriers differed in VASP by 0.05 eV (root mean square; 6%). Against the RPA at the same structures, 36 barriers of defects with H were on average 12% lower in r²SCAN, and 7 to 8% in HSE06 and DD-PBE0, while HISS's scattered by 12%. For 24 of bare vacancies, the root mean square difference was 5% in HSE06 and DD-PBE0, 10% in r²SCAN and 14% in HISS. ", "lab_check": "We found no measurement of single hops in a film, or of H⁻'s, so only H⁺'s long-range diffusion was tested. For H⁺ in crystalline In₂O₃, HSE06's diffusivity at 450 °C was 6 times the measured one, within our bar of 30 times, but its activation energy was 44% (0.21 eV) too high, which misses our bar of 25%. In amorphous InGaZnO₄, HSE06's diffusivity (a geometric mean of eight cells) was off from four measured ones by a factor of 12 (from the logarithms' root mean square), within the bar of 30, being about 12 times too low at 100 °C and 19 times too high at 400. Its activation energy was 54% (0.44 eV) over the slope through those four, which misses the bar of 25%, and the other methods' were 46 to 68% over. The search was widened after the first comparison, in which HSE06 had a factor of 14 and 61%. The four are from one study, by way of a later paper's figure, of films rich in H whose ratio we took to be 1:1:1, and don't lie on one line: deuterium's slope up to 200 °C is 0.89 eV, and H's from 300 °C is 1.29. In crystalline ZnO, where we set no bar as measured slopes disagree, HSE06's diffusivity at 300 °C was about 85 times two measured ones, which traps may lower. Models of films' anneals and transistors' drift that were built on like calculations have missed their tests against measurements.", "cell": {"atoms": "In24 Ga36 Zn12 O102", "side_Å": 13.03, "film's_density_g/cm³": 5.81}, "site": "cell 1, site 82, an O that was chosen at random, apart from its cell's others", "charges": [{"charge": "+1", "start": {"hydrogen_is": "a hydroxyl", "hydrogen": [{"nearest_O_Å": 0.974, "next_O_Å": 2.1, "between_those_O_Å": 3.0, "nearest_O's_metals": "In at 2.18 Å (6 O), In at 2.35 Å (6 O), In at 2.36 Å (6 O)", "Bader_charge_e": 0.59}]}, "search": "17 relaxations at neighbouring places, 34 NEBs and 41 saddles", "hops": [{"hop": "the proton moves to another O", "saddles_on_the_way": 1, "H_moves_Å": [1.98], "film's_change": {"furthest_move": "O by 0.36 Å"}, "saddle": {"its_unstable_mode_moves_most": "H", "hydrogen": [{"nearest_O_Å": 1.225, "next_O_Å": 1.25, "between_those_O_Å": 2.47, "nearest_O's_metals": "In at 2.12 Å (6 O), In at 2.23 Å (6 O), In at 2.56 Å (6 O)", "Bader_charge_e": 0.59}], "atoms_within_3.5_Å_of_the_moving_H_xyz": "H 0.00 0.00 0.00; O -0.35 -0.14 1.17; O 0.25 0.14 -1.21; In 0.18 2.02 1.37; In 1.07 -1.91 -1.16; O 1.88 1.75 0.16; In -1.76 0.78 -1.71; In -1.88 -1.58 0.95; O -0.89 -2.49 -0.79; O -0.80 2.53 -0.82; O 2.45 -1.34 0.28; Ga 0.97 2.17 -1.54; Ga 3.11 0.37 0.00; O -3.13 -0.21 -0.35; O -1.84 2.14 1.91", "imaginary_wavenumber_cm⁻¹": 979}, "end": {"hydrogen_is": "a hydroxyl", "hydrogen": [{"nearest_O_Å": 0.984, "next_O_Å": 1.9, "between_those_O_Å": 2.86, "nearest_O's_metals": "In at 2.22 Å (5 O), In at 2.26 Å (5 O)", "Bader_charge_e": 0.57}]}, "end_over_the_start_eV": {"r²SCAN": 0.23, "HSE06": 0.2, "DD-PBE0": 0.21, "HISS": 0.22, "HSE06, relaxed": 0.2}, "barrier_eV": {"r²SCAN": 0.53, "HSE06": 0.54, "DD-PBE0": 0.56, "HISS": 0.63, "HSE06, relaxed": 0.53}, "barrier's_range_across_methods": {"eV": 0.1, "percent_of_their_mean": 17}, "zero-point_change_eV": -0.12, "rates": {"100 °C": {"prefactor_THz": 380.0, "log10_of_the_rate_per_second": {"r²SCAN": 7.4, "HSE06": 7.3, "DD-PBE0": 7.0, "HISS": 6.1, "HSE06, relaxed": 7.4}, "range_in_decades": 1.3, "H's_rate_over_D's": 4.8}, "250 °C": {"prefactor_THz": 100.0, "log10_of_the_rate_per_second": {"r²SCAN": 8.9, "HSE06": 8.8, "DD-PBE0": 8.6, "HISS": 8.0, "HSE06, relaxed": 8.9}, "range_in_decades": 0.9, "H's_rate_over_D's": 3.0}, "400 °C": {"prefactor_THz": 54.0, "log10_of_the_rate_per_second": {"r²SCAN": 9.8, "HSE06": 9.7, "DD-PBE0": 9.5, "HISS": 9.0, "HSE06, relaxed": 9.7}, "range_in_decades": 0.7, "H's_rate_over_D's": 2.4}}}, {"hop": "the proton moves to another O", "saddles_on_the_way": 2, "H_moves_Å": [3.62], "film's_change": {"furthest_move": "Ga by 0.96 Å", "move_over_0.5_Å": "1 Ga", "bonds_broken": "1 Ga–O", "bonds_made": "1 Ga–O"}, "saddle": {"its_unstable_mode_moves_most": "H", "hydrogen": [{"nearest_O_Å": 1.226, "next_O_Å": 1.24, "between_those_O_Å": 2.4, "nearest_O's_metals": "In at 2.19 Å (6 O), In at 2.21 Å (6 O), In at 2.23 Å (6 O)", "Bader_charge_e": 0.59}], "atoms_within_3.5_Å_of_the_moving_H_xyz": "H 0.00 0.00 0.00; O -0.39 1.00 0.59; O -0.21 -1.05 -0.63; In -2.08 -0.36 0.08; In 1.03 -0.63 -2.23; O 2.50 -0.14 -0.81; In 2.38 -1.27 0.96; O 0.78 -1.98 2.03; O 0.29 1.33 -2.64; In 0.10 3.10 0.25; O -1.78 -1.82 1.81; In -1.48 1.76 2.36; Zn -0.43 -3.14 0.93; O 2.69 0.57 2.02; Ga -0.55 -1.39 3.14", "imaginary_wavenumber_cm⁻¹": 1132}, "end": {"hydrogen_is": "a hydroxyl", "hydrogen": [{"nearest_O_Å": 0.977, "next_O_Å": 1.97, "between_those_O_Å": 2.92, "nearest_O's_metals": "In at 2.10 Å (5 O), In at 2.18 Å (6 O)", "Bader_charge_e": 0.6}]}, "end_over_the_start_eV": {"r²SCAN": 0.13, "HSE06": 0.11, "DD-PBE0": 0.11, "HISS": 0.11, "HSE06, relaxed": 0.1}, "barrier_eV": {"r²SCAN": 1.08, "HSE06": 1.09, "DD-PBE0": 1.09, "HISS": 1.14, "HSE06, relaxed": 1.08}, "barrier's_range_across_methods": {"eV": 0.06, "percent_of_their_mean": 5}, "zero-point_change_eV": -0.11, "rates": {"100 °C": {"prefactor_THz": 460.0, "log10_of_the_rate_per_second": {"r²SCAN": 0.0, "HSE06": 0.0, "DD-PBE0": -0.1, "HISS": -0.7, "HSE06, relaxed": 0.0}, "range_in_decades": 0.7, "H's_rate_over_D's": 5.8}, "250 °C": {"prefactor_THz": 110.0, "log10_of_the_rate_per_second": {"r²SCAN": 3.6, "HSE06": 3.6, "DD-PBE0": 3.5, "HISS": 3.1, "HSE06, relaxed": 3.6}, "range_in_decades": 0.5, "H's_rate_over_D's": 3.2}, "400 °C": {"prefactor_THz": 59.0, "log10_of_the_rate_per_second": {"r²SCAN": 5.7, "HSE06": 5.6, "DD-PBE0": 5.6, "HISS": 5.3, "HSE06, relaxed": 5.7}, "range_in_decades": 0.4, "H's_rate_over_D's": 2.5}}}, {"hop": "the proton moves to another O", "saddles_on_the_way": 1, "H_moves_Å": [3.01], "film's_change": {"furthest_move": "O by 0.91 Å", "move_over_0.5_Å": "2 O and 1 In", "bonds_broken": "1 In–O and 1 Ga–O", "bonds_made": "1 In–O and 1 Ga–O"}, "saddle": {"its_unstable_mode_moves_most": "H", "hydrogen": [{"nearest_O_Å": 1.208, "next_O_Å": 1.26, "between_those_O_Å": 2.42, "nearest_O's_metals": "In at 2.10 Å (5 O), In at 2.13 Å (6 O), In at 2.23 Å (6 O)", "Bader_charge_e": 0.57}], "atoms_within_3.5_Å_of_the_moving_H_xyz": "H 0.00 0.00 0.00; O -0.96 -0.10 -0.73; O 0.87 -0.37 0.84; In -0.51 -1.97 0.39; O -0.47 1.94 1.31; In 1.56 1.74 0.77; In -0.04 0.54 -2.51; In -2.32 1.09 0.40; O -1.73 -0.67 1.88; In -0.11 0.28 2.75; O 0.67 2.29 -1.43; O 1.97 -0.05 -2.21; O 0.49 -2.72 -1.38", "imaginary_wavenumber_cm⁻¹": 988}, "end": {"hydrogen_is": "a hydroxyl", "hydrogen": [{"nearest_O_Å": 0.975, "next_O_Å": 2.13, "between_those_O_Å": 2.9, "nearest_O's_metals": "In at 2.23 Å (6 O), In at 2.24 Å (6 O), In at 2.25 Å (6 O)", "Bader_charge_e": 0.56}]}, "end_over_the_start_eV": {"r²SCAN": 1.05, "HSE06": 1.02, "DD-PBE0": 1.02, "HISS": 1.05, "HSE06, relaxed": 1.0}, "barrier_eV": {"r²SCAN": 1.33, "HSE06": 1.3, "DD-PBE0": 1.31, "HISS": 1.35, "HSE06, relaxed": 1.29}, "barrier's_range_across_methods": {"eV": 0.06, "percent_of_their_mean": 5}, "zero-point_change_eV": -0.09, "rates": {"100 °C": {"prefactor_THz": 360.0, "log10_of_the_rate_per_second": {"r²SCAN": -3.4, "HSE06": -3.0, "DD-PBE0": -3.1, "HISS": -3.7, "HSE06, relaxed": -2.9}, "range_in_decades": 0.8, "H's_rate_over_D's": 4.4}, "250 °C": {"prefactor_THz": 120.0, "log10_of_the_rate_per_second": {"r²SCAN": 1.3, "HSE06": 1.6, "DD-PBE0": 1.5, "HISS": 1.1, "HSE06, relaxed": 1.7}, "range_in_decades": 0.6, "H's_rate_over_D's": 2.8}, "400 °C": {"prefactor_THz": 71.0, "log10_of_the_rate_per_second": {"r²SCAN": 3.9, "HSE06": 4.1, "DD-PBE0": 4.0, "HISS": 3.8, "HSE06, relaxed": 4.2}, "range_in_decades": 0.4, "H's_rate_over_D's": 2.3}}}]}, {"charge": "−1", "start": {"hydrogen_is": "H on metal", "hydrogen": [{"nearest_O_Å": 2.447, "its_metals": "Ga at 1.59 Å (3 O), In at 2.16 Å (5 O)", "Bader_charge_e": -0.44}]}, "search": "22 relaxations at neighbouring places, 13 NEBs and 21 saddles", "ionising": "It can give electrons to the conduction band, as it becomes a hydroxyl. In r²SCAN the lowest such way found has its top 1.45 eV over the start. That is only an upper bound, and has no rate, since the band lies well over its true edge at this k-point.", "hops": [{"hop": "H moves among the metals", "saddles_on_the_way": 1, "H_moves_Å": [4.04], "film's_change": {"furthest_move": "O by 1.74 Å", "move_over_0.5_Å": "2 O", "bonds_broken": "2 In–O", "bonds_made": "1 Ga–O"}, "saddle": {"its_unstable_mode_moves_most": "H", "hydrogen": [{"nearest_O_Å": 2.3, "its_metals": "Ga at 1.61 Å (4 O), Zn at 2.23 Å (5 O)", "Bader_charge_e": -0.46}], "atoms_within_3.5_Å_of_the_moving_H_xyz": "H 0.00 0.00 0.00; Ga 0.80 -1.40 0.06; Zn -0.79 2.06 0.32; Ga -0.90 -0.35 -2.03; O -1.17 1.35 -1.45; O -0.90 -1.95 -0.88; O 1.92 -0.29 1.34; Ga 0.67 0.25 2.63; O -0.04 1.80 2.07; O 1.43 2.44 -0.23; Ga 2.59 1.26 0.60; O 2.19 -1.66 -1.17; O 0.95 -2.70 1.49; O 0.41 -0.83 -3.25; O -0.67 -0.97 3.22; In -2.80 -2.02 0.27", "imaginary_wavenumber_cm⁻¹": 175}, "end": {"hydrogen_is": "H on metal", "hydrogen": [{"nearest_O_Å": 2.371, "its_metals": "Ga at 1.76 Å (4 O), In at 2.19 Å (5 O)", "Bader_charge_e": -0.51}]}, "end_over_the_start_eV": {"r²SCAN": 0.83, "HSE06": 0.72, "DD-PBE0": 0.73, "HISS": 0.82, "HSE06, relaxed": 0.72}, "barrier_eV": {"r²SCAN": 1.15, "HSE06": 1.07, "DD-PBE0": 1.08, "HISS": 1.18, "HSE06, relaxed": 1.07}, "barrier's_range_across_methods": {"eV": 0.12, "percent_of_their_mean": 10}, "zero-point_change_eV": -0.01, "rates": {"100 °C": {"prefactor_THz": 1.7, "log10_of_the_rate_per_second": {"r²SCAN": -3.2, "HSE06": -2.2, "DD-PBE0": -2.4, "HISS": -3.7, "HSE06, relaxed": -2.2}, "range_in_decades": 1.6, "H's_rate_over_D's": 1.2}, "250 °C": {"prefactor_THz": 1.5, "log10_of_the_rate_per_second": {"r²SCAN": 1.2, "HSE06": 1.9, "DD-PBE0": 1.7, "HISS": 0.8, "HSE06, relaxed": 1.9}, "range_in_decades": 1.1, "H's_rate_over_D's": 1.2}, "400 °C": {"prefactor_THz": 1.5, "log10_of_the_rate_per_second": {"r²SCAN": 3.6, "HSE06": 4.2, "DD-PBE0": 4.0, "HISS": 3.3, "HSE06, relaxed": 4.2}, "range_in_decades": 0.9, "H's_rate_over_D's": 1.2}}}, {"hop": "H moves among the metals", "saddles_on_the_way": 2, "H_moves_Å": [3.37], "film's_change": {"furthest_move": "O by 2.03 Å", "move_over_0.5_Å": "2 O", "bonds_broken": "2 In–O", "bonds_made": "1 Ga–O"}, "saddle": {"its_unstable_mode_moves_most": "H", "hydrogen": [{"nearest_O_Å": 2.137, "its_metals": "Ga at 1.54 Å (3 O), Ga at 2.15 Å (5 O)", "Bader_charge_e": -0.42}], "atoms_within_3.5_Å_of_the_moving_H_xyz": "H 0.00 0.00 0.00; Ga -0.96 1.02 -0.66; O 1.81 -0.71 0.88; Ga 0.35 -0.57 2.04; O -1.35 0.16 2.08; O -0.33 0.67 -2.46; In 1.48 -2.29 -0.50; Zn -1.33 -1.07 -2.27; O -1.23 2.57 0.26; O -2.51 0.34 -1.38; O -0.55 -2.61 -1.23; In 1.70 0.94 -2.37; O 2.02 -1.09 -2.13; O 0.33 -2.80 1.37; O 1.13 0.88 3.05; O 1.83 2.71 -1.10; Zn -1.43 2.32 2.16", "imaginary_wavenumber_cm⁻¹": 86}, "end": {"hydrogen_is": "H on metal", "hydrogen": [{"nearest_O_Å": 2.441, "its_metals": "Zn at 1.75 Å (4 O), In at 1.86 Å (5 O)", "Bader_charge_e": -0.45}]}, "end_over_the_start_eV": {"r²SCAN": 0.8, "HSE06": 0.63, "DD-PBE0": 0.62, "HISS": 0.64, "HSE06, relaxed": 0.63}, "barrier_eV": {"r²SCAN": 1.47, "HSE06": 1.39, "DD-PBE0": 1.42, "HISS": 1.53, "HSE06, relaxed": 1.39}, "barrier's_range_across_methods": {"eV": 0.15, "percent_of_their_mean": 10}, "zero-point_change_eV": -0.03, "other_saddles_that_slow_it": [{"over_r²SCAN's_highest_eV": {"r²SCAN": -0.04, "HSE06": -0.11, "DD-PBE0": -0.13, "HISS": -0.17}, "imaginary_wavenumber_cm⁻¹": 45, "zero-point_change_eV": 0.01, "prefactor_THz": {"100 °C": 5.3, "250 °C": 5.5, "400 °C": 5.6}}], "rates": {"100 °C": {"prefactor_THz": 32.0, "log10_of_the_rate_per_second": {"r²SCAN": -6.7, "HSE06": -5.3, "DD-PBE0": -5.7, "HISS": -7.2, "HSE06, relaxed": -5.3}, "range_in_decades": 1.9, "H's_rate_over_D's": 1.0}, "250 °C": {"prefactor_THz": 31.0, "log10_of_the_rate_per_second": {"r²SCAN": -1.2, "HSE06": 0.0, "DD-PBE0": -0.3, "HISS": -1.3, "HSE06, relaxed": -0.1}, "range_in_decades": 1.3, "H's_rate_over_D's": 1.0}, "400 °C": {"prefactor_THz": 30.0, "log10_of_the_rate_per_second": {"r²SCAN": 1.9, "HSE06": 2.8, "DD-PBE0": 2.7, "HISS": 1.9, "HSE06, relaxed": 2.8}, "range_in_decades": 0.9, "H's_rate_over_D's": 1.0}}, "notes": ["Its rates, and H's over D's (in r²SCAN), count the other saddle given too, while the barrier and the prefactor beside them are those of r²SCAN's highest alone. A height over it is from single points at both saddles, as the search left them, with spin tested only at a narrow gap. Relaxed HSE06 takes HSE06's."]}]}], "note_on_the_runs": "A run of rough relaxations has up to four, with the time of all and the steps of the longest.", "run_times": ["rough r²SCAN relaxations of a search, in our DFT code, 11 runs (175 atoms): 56 to 417 s each on 8 vCPUs (AMD EPYC).", "rough r²SCAN bands, with their saddles and descents, in our DFT code, 42 runs (175 atoms): 220 to 5,870 s each on 8 vCPUs (AMD EPYC, Intel Xeon).", "rough r²SCAN bands, with their saddles and descents, in our DFT code, 5 runs (175 atoms): 762 to 2,117 s each on 4 vCPUs (AMD EPYC, Intel Xeon).", "r²SCAN saddle search and single point, in our DFT code, 6 runs (175 atoms): 464 to 1,009 s each on 8 vCPUs (Intel Xeon).", "single points in HSE06, DD-PBE0, HISS, with the search for lower states, in our DFT code, 10 runs (175 atoms): 42 to 48 s each on one H100.", "HSE06 saddle search and single point, in our DFT code, 5 runs (175 atoms): 32 to 40 s each on one H100.", "r²SCAN relaxation and single point, in our DFT code, 5 runs (175 atoms): 360 to 871 s each on 8 vCPUs (Intel Xeon).", "HSE06 relaxation and single point, in our DFT code, 5 runs (175 atoms): 24 to 44 s each on one H100.", "the whole cell's rough r²SCAN force constants, by finite differences, in our DFT code, 8 runs (175 atoms): 190 to 244 s each on one H100.", "single points in r²SCAN, HSE06, DD-PBE0, HISS, with the search for lower states, in our DFT code, 2 runs (175 atoms): 43 to 49 s each on one H100."]}